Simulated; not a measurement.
{"material": "amorphous Se", "nominal_atomic_percent": {"Se": 100.0}, "how_its_cells_were_made": "A learned potential (a NEP) cooled 6 melts of about 100 atoms (starting temperature 1200 K) at 0.7 K/ps, under 0.3 GPa, and another, PET-MAD, annealed them. VASP, in r²SCAN+rVV10 without spin, then relaxed each glass's atoms and volume at 0 K. The melts were cooled under a load, which was chosen to bring six trial glasses near their measured densities. So fast a quench leaves more disorder than a real glass has, and the composition may really crystallise or unmix.", "cell": "Number 3 of 6. One cell's values scatter about the glass's.", "atoms_in_the_cell": {"Se": 100}, "structure": {"method": "A learned potential's quench, last relaxed in r²SCAN+rVV10 by our DFT code.", "cubic_cell_side_angstrom": 14.665, "positions_angstrom": {"Se": [[14.19, 1.05, 10.06], [8.87, 8.3, 7.83], [14.26, 7.91, 8.8], [0.39, 0.51, 5.87], [1.49, 2.56, 1.87], [6.66, 0.14, 2.85], [11.53, 2.11, 7.67], [11.46, 3.72, 9.31], [5.64, 6.86, 13.27], [2.33, 3.05, 5.52], [1.88, 11.27, 2.22], [10.78, 13.76, 6.27], [0.03, 6.99, 10.92], [9.43, 5.37, 11.63], [3.39, 5.21, 5.79], [9.35, 2.05, 6.79], [1.64, 14.23, 13.65], [3.08, 9.88, 3.69], [10.35, 11.92, 0.55], [2.32, 13.44, 2.99], [8.81, 10.58, 13.97], [10.79, 9.6, 7.31], [4.45, 13.56, 5.59], [12.68, 11.34, 4.21], [3.16, 9.37, 14.52], [12.67, 14.66, 14.41], [12.62, 7.25, 11.97], [10.87, 13.93, 9.34], [6.25, 4.61, 4.83], [3.07, 4.07, 9.23], [4.21, 5.85, 1.68], [6.07, 1.75, 7.56], [5.89, 14.01, 7.36], [7.84, 8.43, 3.82], [6.31, 13.68, 12.53], [6.03, 6.3, 8.2], [5.95, 12.87, 3.87], [5.83, 10.2, 6.4], [8.99, 7.22, 13.06], [7.43, 4.88, 6.92], [1.71, 6.35, 6.95], [5.98, 8.19, 5.26], [11.42, 12.98, 13.32], [10.23, 11.88, 10.23], [2.11, 12.25, 12.49], [12.77, 8.0, 3.15], [2.78, 9.72, 8.33], [6.87, 8.54, 1.68], [11.66, 10.18, 9.45], [5.17, 5.05, 9.94], [9.76, 13.32, 4.28], [5.76, 2.51, 0.26], [4.77, 12.1, 9.59], [12.24, 9.76, 1.35], [11.5, 5.83, 7.98], [12.73, 3.8, 12.78], [0.5, 10.09, 8.81], [2.77, 2.77, 11.13], [10.2, 6.34, 2.32], [12.64, 12.08, 6.37], [0.57, 13.19, 4.7], [10.1, 1.58, 1.95], [6.03, 1.01, 11.34], [11.38, 6.41, 0.29], [3.81, 10.05, 10.44], [12.45, 9.57, 12.37], [12.32, 0.17, 11.07], [5.01, 0.44, 1.1], [0.46, 7.6, 5.33], [6.98, 10.71, 0.78], [11.21, 9.43, 4.14], [8.19, 5.15, 1.66], [11.23, 14.34, 2.69], [4.0, 11.36, 13.6], [11.25, 5.16, 5.83], [0.18, 3.49, 13.74], [1.94, 0.36, 7.67], [13.05, 3.97, 2.99], [7.92, 3.69, 3.45], [1.51, 9.72, 5.44], [14.08, 1.87, 2.74], [11.37, 4.03, 14.64], [7.19, 9.79, 8.38], [3.98, 4.02, 0.12], [0.0, 13.77, 0.62], [13.77, 10.01, 14.27], [9.39, 1.68, 12.8], [3.1, 2.09, 3.56], [8.67, 0.81, 0.2], [1.21, 5.63, 13.87], [13.54, 4.74, 5.16], [8.05, 3.56, 12.22], [6.81, 12.25, 10.7], [7.13, 8.23, 11.99], [3.76, 0.7, 10.64], [8.03, 1.5, 8.73], [0.89, 13.87, 9.4], [2.21, 6.0, 2.82], [0.74, 6.88, 1.13], [3.54, 7.75, 12.84]]}}, "density": {"method": "The volume that VASP's r²SCAN+rVV10 gave after the learned potential's quench.", "known_error": "It was about 4% under the measured density in 32 chalcogenide glasses and films.", "g_per_cm3": 4.16}, "thermal_conductivity": {"method": "Calculated by the harmonic theory of Allen and Feldman, in r²SCAN+rVV10 without spin, by our plane-wave PAW DFT code. That relaxed the cell's atoms again at its volume, to 0.003 eV/Å, and found its force constants by perturbation theory, at 300 eV and Γ. They were interpolated to 4×4×4 wavevectors, with the long-ranged forces of the Born charges. A mode's diffusivity sums its couplings to the others by the heat flux, and we gave that sum's delta function a Gaussian's standard deviation of 0.33 meV, which is four spacings of the lower half of the modes. The modes have Bose–Einstein statistics, and the structure is frozen at every temperature. Anharmonicity, the long free paths of sound waves, any electrons' heat and a film's interfaces are left out.", "known_error": "It usually reads low, and it failed its check on changes. For about 35 chalcogenide glasses and films at room temperature, it gave a median of about 0.75 of the measured value, and 0.6 to 1.15 for eight in ten. Most bulk selenides read about 0.7, as did Ge₂Sb₂Te₅, the best-measured film, while one laboratory's films and two Te-rich glasses mostly read high. It followed the changes among bulk Ge–Ga–Se glasses, but among like tellurides it did worse than assuming none. Other temperatures are unchecked, and many such glasses soften or crystallise below 600 K.", "at_300_k_w_per_m_k": 0.133, "along_x_y_and_z_at_300_k_w_per_m_k": [0.13, 0.131, 0.139], "by_temperature_w_per_m_k": {"100 K": 0.123, "150 K": 0.129, "200 K": 0.131, "250 K": 0.133, "300 K": 0.133, "400 K": 0.134, "500 K": 0.134, "600 K": 0.134}}, "dielectric_response": {"method": "Perturbation theory in r²SCAN+rVV10 by our DFT code, on one shifted k-point, with the ions' part from the harmonic modes at Γ. One soft mode can dominate that part in a cell.", "known_error": "These weren't checked against measurements, and defect levels in a quenched cell's gap can inflate them. In 99 chalcogenide cells the electronic constant was a median 6% above that of a method in VASP, and the static one 9%. In this cell, the program warned that the k-points may be too few for this response.", "electronic_dielectric_constant": 7.6, "static_dielectric_constant": 9.88, "mean_born_charges_e": {"Se": 0.0}}, "run_times": ["r²SCAN+rVV10 relaxation, perturbation theory with a field and Allen–Feldman sums in our DFT code (100 atoms): 1,407 s on 16 vCPUs (AMD EPYC)."]}